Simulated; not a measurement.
{"formula": "Ni2NbGa", "space_group": "Fm-3m", "property": "surface energy and work function", "of": {"face": "(1 0 0)", "termination": "half a plane of Ni, with NbGa at 1.48 Å beneath it as cut"}, "method": {"name": "r²SCAN on a slab", "program": "dft", "known_error": "In our r²SCAN tests, work functions were 0.2 eV too low on average and up to 0.7 (37 faces of 16 crystals), and five elements' mean surface energies within 21% of measurement; compounds' are untested."}, "notes": ["The slab has no spin, so any moment that Ni would take up at the face is left out.", "The surface stress is rough: in our test on one face of a metal, it went from 0.8 to 1.9 N/m with the mesh and the thickness.", "The cut leaves half of one plane on each side, and a face that ends in a whole plane can have very different values.", "The cut breaks 22.7 Ni–Ga (2.57 Å), 22.7 Ni–Nb (2.57 Å), 22.7 Ni–Ni (2.97 Å) and 11.4 Nb–Ga (2.97 Å) bonds per nm², for the two new faces together.", "The slab is bare and stoichiometric. A learned potential (PET-OMat) chose its cut and starting positions, from which r²SCAN relaxed it. A reconstruction may have been missed, and no other thickness was tried.", "The remaining notes are on the crystal's structure and ground state.", "A real form can lie above another if it is made at high pressure or temperature. DFT can also misrank two forms, as r²SCAN puts rutile above anatase, and hcp Co above bcc."], "values": {"surface_energy_J_per_m2": 2.52, "work_function_eV": 4.52, "tensile_surface_stress_averaged_over_directions_N_per_m": 2.7, "outer_atoms_move_out_from_slab_middle_A": {"Ni": -0.27}}, "structure": {"cell": {"a": 5.934}, "sites": [["Ni", "8c", 0.25, 0.25, 0.25], ["Nb", "4a", 0, 0, 0], ["Ga", "4b", 0.5, 0.5, 0.5]], "relaxed_in": "r²SCAN", "starting_structure": "a calculated one from the Materials Project", "slab": {"atoms": 40, "thickness_A": 14.8, "surface_cell": {"a": 4.2, "b": 8.39, "gamma": 90.0}}}, "ground_state": {"method": "r²SCAN", "program": "dft", "energy_above_hull_meV_per_atom": 40, "magnetic_order": "none"}, "notes_on_the_results": {"notes": ["Another cut of this face gives 2.43 J/m², as the mean of its two sides.", "The remaining notes are on the crystal's structure and ground state.", "The crystal lies 40 meV per atom above another structure of this formula, one from Alexandria in space group P6_3/mmc."]}, "run_times": {"this_property": ["The learned potential PET-OMat, first guess at the structure, which DFT may not use (4 atoms): 7 s on 4 vCPUs (Intel Xeon).", "The learned potential PET-OMat, screening and relaxations of candidate slabs, 3 runs (at most 112 atoms): from 25 s (1 face) to 76 s (7 faces) on 16 vCPUs (Intel Xeon), summing to 2.2 min.", "r²SCAN relaxation in a fixed cell, 5 runs (cell with vacuum): from 16 s (20 atoms, 81 k-points, 6 steps) to 62 s (40 atoms, 45 k-points, 6 steps) on 16 vCPUs (AMD EPYC), summing to 3.1 min.", "r²SCAN single point, 7 runs: from 16 s (20 atoms, 169 k-points, cell with vacuum) to 70 s (40 atoms, 104 k-points, cell with vacuum) on 16 vCPUs (AMD EPYC), summing to 4.6 min.", "r²SCAN single point, 3 runs (4 atoms): from 35 s (3,211 k-points) to 73 s (4,030 k-points) on 4 vCPUs (AMD EPYC), summing to 2.5 min.", "Together these used 2.8 vCPU-hours.", "These runs were for 5 cuts of its faces together."]}}